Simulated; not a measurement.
{"formula": "MgPtTaO6", "space_group": "P4_2nm", "property": "a calculation that gave no result", "of": {"calculation": "the phonons' Boltzmann equation", "settings": {"functional": "r2SCAN", "temperature": 300, "grain": 100}}, "method": {"name": "the phonons' Boltzmann equation, for the crystal as relaxed in r²SCAN", "program": "dft"}, "notes": ["The remaining notes are on the crystal's structure and ground state.", "Without a U, r²SCAN can turn an insulating oxide or halide with moments into a metal.", "r²SCAN can give a metal moments that are too large, or that the real one lacks, and can choose the wrong order."], "structure": {"cell": {"a": 4.663, "c": 9.233}, "sites": [["Mg", "2a", 0, 0, 0], ["Pt", "2a", 0, 0, 0.3316], ["Ta", "2a", 0, 0, 0.669], ["O", "4c", 0.1888, 0.1888, 0.4996], ["O", "4c", 0.1979, 0.1979, 0.1715], ["O", "4c", 0.2036, 0.2036, 0.8243]], "relaxed_in": "r²SCAN", "starting_structure": "a calculated one from the Alexandria database"}, "ground_state": {"method": "r²SCAN", "program": "dft", "energy_above_hull_meV_per_atom": 78, "magnetic_order": "ferromagnetic"}, "notes_on_the_results": {"notes": ["The conductivity isn't settled, since in 2 of the first 2 pairs of displaced supercells the electrons settled with other magnetic moments than the crystal's at rest. The supercells have other k-points and another smearing than the ground state, which can change a metal's moments too.", "The remaining notes are on the crystal's structure and ground state.", "Spin–orbit coupling takes the ground state's density of states at the Fermi level from 0.27 to 0.47 per eV per atom.", "Spin–orbit coupling takes the ground state's largest spin moment from 0.29 to 0.20 μB."]}, "run_times": {"this_calculation": ["Drawing of randomly displaced supercells: 2 s on 4 vCPUs (AMD EPYC).", "r²SCAN single point, 4 runs (spin-polarised): from 33 s (54 atoms, 36 k-points) to 1.9 min (90 atoms, 3×3×3 k-mesh) on 16 vCPUs (AMD EPYC), summing to 4.5 min.", "Together these used 73 vCPU-minutes."]}}